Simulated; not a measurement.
{"formula": "Bi2CdO4", "space_group": "I4_1/amd", "property": "electric field gradients and quadrupole couplings", "method": {"name": "r²SCAN", "program": "dft", "known_error": "In our tests on 74 crystals, 83 quadrupole couplings of various elements lay typically 10% from the measured ones, and within 25% four times in five, though small ones can be far off."}, "notes": ["The gradients are for atoms at rest. Vzz is the tensor's principal value of largest size. A coupling is the size of eQVzz/h, for the isotope's tabulated quadrupole moment Q (Stone, IAEA, INDC(NDS)-0833, 2021, and for Bi arXiv:2503.19488). A site's number counts its element's sites in the structure's order. The gradients are calculated with harder PAW data than usual, which can change the gradients at elements other than Bi by about a tenth.", "Spin–orbit coupling is left out, which can move the gradients at and beside Bi. In our tests it moved some heavy elements' by next to nothing, and Bi's in Bi₂Se₃ by over half."], "structure": {"origin_choice": 2, "cell": {"a": 14.577, "c": 9.331}, "sites": [["Bi", "16g", 0.1581, 0.4081, 0.875], ["Bi", "16h", 0, 0.1107, 0.2231], ["Cd", "16f", 0.3907, 0, 0], ["O", "16g", 0.3945, 0.6445, 0.875], ["O", "16h", 0, 0.0178, 0.6848], ["O", "32i", 0.1559, 0.052, 0.1179]], "relaxed_in": "r²SCAN", "starting_structure": "a measured one from the Crystallography Open Database"}, "values": {"sites": {"Bi1": {"Vzz_1e21_V_per_m2": -70.0, "asymmetry": 0.65, "Vzz_axis": "at right angles to c", "isotope": "209Bi", "quadrupole_coupling_size_MHz": 714, "highest_NQR_line_MHz": 115}, "Bi2": {"Vzz_1e21_V_per_m2": -75.0, "asymmetry": 0.22, "Vzz_axis": "at 26° to its shortest bond (to O)", "isotope": "209Bi", "quadrupole_coupling_size_MHz": 765, "highest_NQR_line_MHz": 127}, "Cd": {"Vzz_1e21_V_per_m2": -5.22, "asymmetry": 0.14}, "O1": {"Vzz_1e21_V_per_m2": 5.53, "asymmetry": 0.51, "isotope": "17O", "quadrupole_coupling_size_MHz": 3.42, "highest_NQR_line_MHz": 0.982}, "O2": {"Vzz_1e21_V_per_m2": 7.53, "asymmetry": 0.28, "isotope": "17O", "quadrupole_coupling_size_MHz": 4.66, "highest_NQR_line_MHz": 1.38}, "O3": {"Vzz_1e21_V_per_m2": 6.0, "asymmetry": 0.46, "isotope": "17O", "quadrupole_coupling_size_MHz": 3.72, "highest_NQR_line_MHz": 1.07}}}, "ground_state": {"method": "r²SCAN", "program": "dft", "energy_above_hull_meV_per_atom": 0, "magnetic_order": "none"}, "notes_on_the_results": {"notes": ["By Löwdin's projections, Bi1's p orbital along the axis of Vzz holds 0.77 electrons, and the two across it 0.53 each on average; Bi2's p orbital along the axis of Vzz holds 0.77 electrons, and the two across it 0.55 each on average. These counts move charge from anions to cations, so they compare only between sites with like neighbours, and to about 0.03 electron. In our tests such counts followed large changes of a gradient, but not always those of about 10%.", "The remaining notes are on the crystal's structure and ground state.", "Without spin–orbit coupling, a wide gap in r²SCAN of an oxide of Bi is typically within about 10% of the measured edge of absorption."]}, "run_times": {"this_property": ["r²SCAN single point with electric field gradients (56 atoms, 45 k-points, 800 eV cutoff): 54 s on 16 vCPUs (AMD EPYC).", "r²SCAN single point (56 atoms, 45 k-points): 43 s on 16 vCPUs (Intel Xeon).", "Together these used 26 vCPU-minutes."]}}